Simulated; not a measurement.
{"material": "amorphous Ti₈₅Sc₁₀Zr₅ oxide", "nominal_atomic_percent": {"O": 66.1, "Sc": 3.39, "Ti": 28.81, "Zr": 1.69}, "how_its_cells_were_made": "The learned potential PET-MAD-S 1.6 cooled 6 melts of about 100 atoms (starting temperature 2800 to 3300 K) at 62 to 73 K/ps, with its pressure corrected to DFT's, to 45% of their starting temperature, and then to 300 K in a few ps. VASP, in r²SCAN+rVV10 without spin, then relaxed each glass's atoms and volume at 0 K. Springs kept the hot anions from pairing. So fast a quench leaves more disorder than a real glass has, and the composition may really crystallise or unmix.", "cells": 5, "density": {"method": "The volume that VASP's r²SCAN+rVV10 gave after the learned potential's quench.", "known_error": "It was 4% from the measured density (root mean square) in 45 oxide glasses and dense films.", "g_per_cm3": 4.02}, "thermal_conductivity": {"method": "Calculated by the harmonic theory of Allen and Feldman, in r²SCAN+rVV10 without spin, by our plane-wave PAW DFT code. That relaxed each cell's atoms again at its volume, to 0.003 eV/Å, and found its force constants by perturbation theory, at 500 eV and Γ. They were interpolated to 4×4×4 wavevectors, with the long-ranged forces of the Born charges. A mode's diffusivity sums its couplings to the others by the heat flux, and we gave that sum's delta function a Gaussian's standard deviation of 1.2 to 1.3 meV, which is four spacings of the lower half of the modes. The modes have Bose–Einstein statistics, and the structure is frozen at every temperature. Anharmonicity, the long free paths of sound waves, any electrons' heat and a film's interfaces are left out.", "known_error": "It usually reads low, and it failed its check on films. For about 55 bulk oxide glasses at room temperature, it gave a median 0.8 of the measured value, and 0.65 to 1.1 for eight in ten. About a quarter of those were measured as diffusivities, which we multiplied by our own heat capacities. For 19 oxide and nitride films the median was 0.8 too, but that range was 0.5 to 1.6, and it predicted the changes between one laboratory's films no better than assuming none. In–Zn and In–Ga–Zn oxides read 0.45 to 0.75, and no oxide of Hf or Zr could be checked. Other temperatures are nearly unchecked, and the cold values can be much lower still, as Si₃N₄'s was at 100 K.", "numerical_tests": "In tests on three to fourteen oxide cells each, other k-points, a higher cutoff or HSE06 moved the value at 300 K by under 2%. Twice the atoms moved Al₂O₃'s by 2%, and SiO₂'s by −1 ± 8%. VASP's force constants, with our own sum, agreed within 3% in two cells.", "cautions": ["Some of these results are doubtful; see the notes after them."], "at_300_k_w_per_m_k": 1.23, "its_standard_error_over_the_cells": 0.03, "by_cell_at_300_k_w_per_m_k": {"1": 1.17, "2": 1.24, "3": 1.35, "4": 1.2, "5": 1.2}, "thermal_diffusivity_at_300_k_mm2_per_s": 0.46, "by_temperature_w_per_m_k": {"100 K": 0.54, "150 K": 0.804, "200 K": 0.996, "250 K": 1.13, "300 K": 1.23, "400 K": 1.35, "500 K": 1.42, "600 K": 1.46}, "notes_on_the_results": {"cautions": ["In cells 2 and 3, some interpolated modes away from Γ are imaginary, and are left out.", "In cells 2 and 3, halving or doubling the Gaussian changes the value at 100 K by 11 to 15%."]}}, "minimum_thermal_conductivity": {"method": "Cahill and Pohl's formula, for comparison, with the speeds of sound from Voigt's averages of VASP's r²SCAN+rVV10 elastic constants. For those a learned potential proposed how the ions follow a strain.", "known_error": "For about 75 oxides and nitrides, the value at 300 K was a median 1.0 times the measured one, and 0.7 to 1.6 for eight in ten. Such cells' Young's moduli average about a fifth under the measured ones, so the speeds are probably a tenth low.", "longitudinal_and_transverse_speeds_km_per_s": [6.49, 3.31], "at_300_k_w_per_m_k": 1.2, "at_high_temperature_w_per_m_k": 1.4}, "thermodynamics": {"method": "Our harmonic sums over the same r²SCAN+rVV10 modes of our DFT code, at constant volume.", "known_error": "They weren't checked against measurements. They leave out anharmonicity, expansion, the glass transition and the configurational entropy.", "heat_capacity_j_per_g_k": {"100 K": 0.233, "150 K": 0.384, "200 K": 0.505, "250 K": 0.597, "300 K": 0.664, "400 K": 0.75, "500 K": 0.8, "600 K": 0.83}, "vibrational_entropy_at_300_k_j_per_k_and_mole_of_atoms": 17.1, "zero_point_energy_mev_per_atom": 74.1}, "vibrations": {"method": "Our sums over the same harmonic r²SCAN+rVV10 modes and Allen–Feldman diffusivities of our DFT code, with the cells pooled. A participation ratio is 1 where all atoms share a mode's energy equally.", "known_error": "They weren't checked against measurements. In four cells of various glasses, VASP's wavenumbers agreed within about 5 cm⁻¹ (root mean square). So small a cell describes the lowest band poorly, and overstates a localised mode's participation ratio.", "columns": ["per cent of the modes", "their mean diffusivity in mm²/s", "per cent of the conductivity at 300 K", "their mean participation ratio at Γ", "per cent of the infrared intensity at Γ, by the Born charges of every cell"], "by_wavenumber_per_cm": {"0 to 50": [0.8, 1.532, 3.8, 0.16, 0.1], "50 to 100": [3.7, 0.803, 8.6, 0.33, 0.6], "100 to 150": [6.9, 0.589, 11.7, 0.39, 1.7], "150 to 200": [8.5, 0.529, 12.7, 0.43, 3.4], "200 to 250": [9.0, 0.495, 12.0, 0.47, 6.7], "250 to 300": [8.8, 0.47, 10.7, 0.49, 9.4], "300 to 350": [8.6, 0.437, 9.2, 0.48, 11.4], "350 to 400": [8.0, 0.402, 7.4, 0.48, 11.6], "400 to 450": [7.8, 0.369, 6.2, 0.45, 11.0], "450 to 500": [7.4, 0.332, 4.9, 0.43, 10.8], "500 to 550": [6.5, 0.313, 3.7, 0.4, 9.2], "550 to 600": [5.7, 0.304, 2.8, 0.37, 7.6], "600 to 650": [4.6, 0.287, 2.0, 0.32, 5.6], "650 to 700": [2.9, 0.256, 1.0, 0.29, 2.6], "700 to 750": [2.7, 0.351, 1.1, 0.33, 2.3], "750 to 800": [2.9, 0.311, 0.9, 0.29, 2.0], "800 to 850": [2.5, 0.314, 0.7, 0.23, 1.8], "850 to 900": [1.7, 0.298, 0.4, 0.15, 1.3], "900 to 950": [0.7, 0.228, 0.1, 0.07, 0.7], "950 to 1000": [0.1, 0.198, 0.0, 0.03, 0.1]}}, "dielectric_response": {"method": "Perturbation theory in r²SCAN+rVV10 by our DFT code, on a shifted 2×2×2 mesh, with the ions' part from the harmonic modes at Γ. One soft mode can dominate that part in a cell, so these are medians over every cell.", "known_error": "These weren't themselves checked against measurements. In 356 oxide cells both constants were a median 2% above those of a method in VASP, whose static constant erred by about 25% against measured oxides. That one was 1.6 to 1.8 times too high for five of nine films with much La or Zr, and only 0.4 to 0.6 of the four highest measured constants, those of Nb₂O₅, SrTa₂O₆, LaLuO₃ and a bismuth borate.", "electronic_dielectric_constant": 5.49, "static_dielectric_constant": 30.4, "mean_born_charges_e": {"O": -2.65, "Sc": 4.19, "Ti": 5.26, "Zr": 5.64}}, "notes_on_the_results": {"remarks": ["One melt gave no relaxation. The relaxation stalled."]}, "run_times": ["r²SCAN+rVV10 relaxation, perturbation theory with a field and Allen–Feldman sums in our DFT code, 5 runs (98 to 103 atoms): 482 to 593 s each on 16 vCPUs (AMD EPYC)."]}